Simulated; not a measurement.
{"formula": "CoRh3As4", "space_group": "Pm", "property": "orbital make-up of the electronic states", "method": {"name": "r²SCAN, with Löwdin's projections of the states", "program": "our DFT code", "known_error": "In our tests on 61 crystals, our DFT code and VASP agreed within 0.05 eV on a centre and 1 point on a share nine times in ten, but another choice of orbitals often changes a share by 10 to 60% of itself, and typically moves a centre by 0.1 eV, or by 0.3 for an early metal's d and 0.7 for a metal's p."}, "notes": ["Our DFT code projects the states on free atoms' orbitals, made orthogonal by Löwdin's method, and our own script averages over energy, so counts and shares are approximate.", "A shell's centre is the mean energy of the middle 80% of its filled states, over all its element's atoms, and its marks are the means around their 10% and 90% points. Its count includes its share of the bonds, so a formally empty shell has one too.", "Energies are from the Fermi level, and states are counted down to −12 eV, or −17 for As 4s and As 4p. A shell may have gaps between its marks, so its centre is a mean and needn't be a level. Weight in a distant band can pull a mark far out, and the centre too.", "Densities of states are of both spins, and are converged to about 5%, except beside narrow peaks and in dips. Those at the Fermi level are averaged over about 0.1 eV, so beside a steep edge they take in its tail.", "The rest of the states lies in shells that aren't named, such as most elements' outer s, or in no orbital, as between the atoms. Most metals' empty p shells aren't projected on, so their neighbours' counts and shares take in part of that weight.", "The remaining notes are on the crystal's structure and ground state.", "r²SCAN puts the magnetic metals Cr, Fe and Co too low in energy beside many of their compounds, so one that has been made can seem unstable, most of all where that element is among its competing phases.", "r²SCAN can give a metal moments that are too large, or that the real one lacks, and can choose the wrong order."], "values": {"filled_shells": {"Co 3d": {"electrons_per_atom": 7.9, "centre_eV": -2.28, "lower_mark_eV": -4.5, "upper_mark_eV": -0.9}, "Rh 4d": {"electrons_per_atom": 8.2, "centre_eV": -3.35, "lower_mark_eV": -5.8, "upper_mark_eV": -1.3}, "As 4s": {"electrons_per_atom": 1.6, "centre_eV": -12.22, "lower_mark_eV": -13.7, "upper_mark_eV": -7.0}, "As 4p": {"electrons_per_atom": 3.4, "centre_eV": -4.84, "lower_mark_eV": -7.2, "upper_mark_eV": -1.8}}, "states_at_the_fermi_level_per_eV_per_atom": 0.29, "mean_states_per_eV_per_atom_in_ranges_from_the_fermi_level": {"−1.5 to 0 eV": 0.56, "−0.3 to 0 eV": 0.28, "0 to 0.3 eV": 0.39, "0 to 1.5 eV": 0.56}, "shares_at_the_fermi_level_percent": {"Rh 4d": 41, "As 4p": 30, "Co 3d": 17, "As 4s": 8, "the rest": 4}, "states_at_the_fermi_level_per_eV_per_atom_of_its_element": {"Co 3d": 0.4, "Rh 4d": 0.31, "As 4s": 0.047, "As 4p": 0.17}}, "structure": {"cell": {"a": 5.527, "b": 3.605, "c": 6.08, "beta": 89.93}, "sites": [["Co", "1a", 0, 0, 0], ["Rh", "1a", 0.5002, 0, 0.0898], ["Rh", "1b", 0.001, 0.5, 0.5998], ["Rh", "1b", 0.4989, 0.5, 0.4911], ["As", "1a", 0.2972, 0, 0.7152], ["As", "1a", 0.8098, 0, 0.3744], ["As", "1b", 0.1892, 0.5, 0.2006], ["As", "1b", 0.7094, 0.5, 0.8862]], "relaxed_in": "r²SCAN", "starting_structure": "a calculated one from the Open Quantum Materials Database"}, "ground_state": {"method": "r²SCAN", "program": "our DFT code", "energy_above_hull_meV_per_atom": 57, "magnetic_order": "ferromagnetic"}, "notes_on_the_results": {"notes": ["Within 1.5 eV of the Fermi level the density of states, per eV and atom and averaged over about 0.1 eV, is highest (1.07) at −1.40 eV. Within 1.5 eV of the Fermi level it is lowest (0.27) at −0.05 eV."]}, "run_times": {"this_property": ["Our DFT code, r²SCAN single point with density of states (8 atoms, 420 k-points, 2,376-point k-mesh for the density of states, spin-polarised): 2.5 min on 16 vCPUs (AMD EPYC)."]}}